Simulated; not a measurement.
{"formula": "HfO2", "space_group": "P2_1/c", "property": "point defect", "of": {"defect": "Mg on Hf's site"}, "method": {"name": "HSE06 supercell at one k-point, with the atoms relaxed from where r²SCAN left them after a search in PBEsol, and corrected for its size, with r²SCAN's changes of energy in a larger supercell of 144 atoms", "program": "VASP 6.6.1, with our DFT code for the band gap and the permittivities, and pydefect 0.10.1 for the correction", "known_error": "This sort of defect wasn't checked systematically, but donors' levels deeper than 0.1 eV were 0.3 eV from measured ones on average, and anion vacancies' 0.5 eV; it binds localised holes less deeply than our study in r²SCAN, by up to 2 eV in the widest gaps; those tests had no larger supercell and no relaxation in the hybrid. This method failed a later check on impurities of many sorts, though it would have passed without the cases in Ge. It missed 11 of 52 measured levels, and we allowed at most a fifth. With each missed one put at a band edge, it was off by 17% of the gap on average, and a guess of mid-gap by 24%. That leaves out 54 more, which it hadn't settled or hadn't been run for. Of the 33 in hosts other than Ge it missed 2, and was off by 9%, against that guess's 24%."}, "notes": ["Charges from +2 to −2 were calculated, in a supercell of 72 atoms whose images lie 9.5 Å apart. There, at one mean-value k-point, away from Γ, VASP relaxed 49 defect structures with PBEsol, and then, with r²SCAN, the best at each charge that the defect held. A relaxation stops, often at its first step in the second functional, once it is predicted to gain under 4 meV more in the first or 8 meV in the second, and that gain is counted. One that runs out of steps may have up to 50 meV left. The size correction (after Kumagai and Oba) uses a static permittivity of 15 to 20 by axis.", "This Mg has no valence electron left to give once the defect's charge is −2, so at 0 the further holes are on the host's atoms, some of which may have formed a new bond. Only the nearest neighbours are listed, so longer bonds may be left out.", "The remaining notes are on the crystal's structure and ground state.", "The gap in r²SCAN is typically 20 to 30% too narrow, by our tests."], "caution": "Some of these results are doubtful; see the notes after them.", "values": {"host_band_gap_eV": 5.72, "stable_charges": [1, 0, -2], "transition_levels": [{"charges": "+1/0", "above_valence_band_eV": 0.83, "below_conduction_band_eV": 4.88}, {"charges": "0/-2", "above_valence_band_eV": 1.26, "below_conduction_band_eV": 4.46}]}, "structure": {"cell": {"a": 5.115, "b": 5.181, "c": 5.296, "beta": 99.48}, "sites": [["Hf", "4e", 0.2238, 0.0419, 0.2918], ["O", "4e", 0.0519, 0.7424, 0.5216], ["O", "4e", 0.4302, 0.1667, 0.6556]], "relaxed_in": "r²SCAN", "starting_structure": "a measured one from the Crystallography Open Database"}, "ground_state": {"method": "r²SCAN", "program": "our DFT code", "energy_above_hull_meV_per_atom": 0, "magnetic_order": "none"}, "notes_on_the_results": {"notes": ["VASP then relaxed the perfect cell and six of the defect's structures in HSE06, on the same lattice. The perfect cell's atoms moved by up to 0.01 Å, which gained 0.02 eV, and the defect's structures were given the same moves beforehand. The valence-band top is the perfect cell's highest level, moved by r²SCAN's step from its k-point to the true top. The gap of 5.72 eV is HSE06's by our DFT code on r²SCAN's structure, plus the 0.03 eV by which relaxing widened it at the cell's k-point. These values leave out spin–orbit coupling, which hardly changes the ground state's gap.", "With r²SCAN, VASP also relaxed the states that are stable or nearly so in a larger supercell, of 144 atoms whose images lie 12.4 Å apart, and corrected them likewise. That changed their energies by +0.05 eV at 0, +0.03 eV at −1 and +0.04 eV at −2. HSE06 wasn't run in that cell, and its energies at those charges are given the same changes.", "As the Fermi level rises through the gap, the defect's charge goes from +1 to 0, then −2. (+1/0) lies 0.83 eV above the valence-band top and 4.88 eV below the conduction-band bottom. (0/−2) lies 1.26 eV above the valence-band top and 4.46 eV below the conduction-band bottom. It takes more than one electron at once (negative U), and there the charge −1 lies 0.26 eV higher.", "Counting from the valence-band top, the study from r²SCAN's energies, in HSE06's gap of 5.69 eV on r²SCAN's structure, has (0/−1) unsettled at 0.91 eV; (−1/−2) at 1.31 eV. That study's energy at a charge of −1 isn't plain r²SCAN's, whose self-interaction tends to spread a carrier. The trapped hole's energy is taken from its orbital, as calculated in the same structure without that carrier.", "At a charge of −2, it has 7 O at 2.04 to 2.47 Å, where Hf had 7 O at 2.04 to 2.25 Å. At a charge of 0, it has 7 O at 2.05 to 2.38 Å, where Hf had 7 O at 2.04 to 2.25 Å, and one O atom has moved 0.9 Å off its site. At a charge of +1, with one unpaired electron and 80% of the atoms' spin on two O, it has 6 O at 1.99 to 2.26 Å, where Hf had 7 O at 2.04 to 2.25 Å, and lies 0.3 Å off the site, and one O atom has moved 1.0 Å off its site.", "The defect's own relaxation in HSE06 gained 0.49 eV at +2, 0.26 eV at +1, 0.03 eV at 0, 0.43 eV at −1 and 0.01 eV at −2. With self-interaction taken out, the study in r²SCAN traps a hole 1.31 eV from the valence-band top, at a charge of −1. Methods can differ by half an eV or more on such a carrier, even on one structure.", "The following capture's numbers are only for information, and aren't settled, since one of its two states isn't counted as stable. At a charge of 0 the defect can capture an electron from the conduction-band bottom, which frees 4.20 eV. The atoms then move, by 6.0 amu^½ Å in mass-weighted distance, and give 4.07 eV to phonons, so the emission peaks at 0.12 eV. Of that relaxation, 0.31 eV is the correction for the cell's size, mostly for the ions' polarisation beyond it. The motion and its forces are only those within the cell. By the forces that set off that motion, the phonons' mean energy is 54 meV, and so the Huang–Rhys factor is 75. That makes the band 1.11 eV wide at half its height in the cold, and 1.25 eV at 300 K. The two states' parabolas cross 0.00 eV up, which is the classical barrier to capture without light. Any error in HSE06's gap passes into these energies. This capture is at the level (0/−1), 1.52 eV above the valence-band top and 4.20 eV below the conduction-band bottom. That isn't among the levels above, since the state at a charge of −1 misses being stable by 0.26 eV where it comes nearest. In that state, with one unpaired electron and 76% of the atoms' spin on one O, it has 6 O at 2.02 to 2.24 Å, where Hf had 7 O at 2.04 to 2.25 Å.", "HSE06 often makes so wide a gap too narrow, by a few tenths of an eV or, in the widest, by over 2 eV, so levels may lie further from one edge or both than is given, and one just inside the true gap may be missed."]}, "run_times": {"this_property": ["Our DFT code, r²SCAN single point (12 atoms, 72 k-points): 15 s on 4 vCPUs (Intel Xeon).", "Our DFT code, HSE06 single point with band energies (12 atoms, 40 k-points, bands at 5 k-points): 63 s on 16 vCPUs (Intel Xeon).", "Our DFT code, r²SCAN single point with band energies (12 atoms, 126 k-points, bands at 4 k-points): 15 s on 4 vCPUs (Intel Xeon).", "Our DFT code, r²SCAN DFPT Γ-point phonons, permittivity and Born charges with their ground state (12 atoms, 72 k-points, further k-points of its own for the field's response): 29 s on 16 vCPUs (Intel Xeon).", "pydefect, finite-size charge corrections, 50 runs: 1 to 3 s each on 4 vCPUs (AMD EPYC), summing to 2.0 min.", "Its runs, timed or not, include those on the perfect crystal, and the semilocal search for the defect's structures."]}}